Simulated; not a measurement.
{"formula": "Eu2MgIrO6", "space_group": "P2_1/c", "property": "orbital make-up of the electronic states", "method": {"name": "r²SCAN, with Löwdin's projections of the states", "program": "our DFT code", "known_error": "In our tests on 61 crystals, our DFT code and VASP agreed within 0.05 eV on a centre and 1 point on a share nine times in ten, but another choice of orbitals often changes a share by 10 to 60% of itself, and typically moves a centre by 0.1 eV, or by 0.3 for an early metal's d and 0.7 for a metal's p."}, "notes": ["Our DFT code projects the states on free atoms' orbitals, made orthogonal by Löwdin's method, and our own script averages over energy, so counts and shares are approximate.", "A shell's centre is the mean energy of the middle 80% of its filled states, over all its element's atoms, and its marks are the means around their 10% and 90% points. Its count includes its share of the bonds, so a formally empty shell has one too.", "What a shell has below the lowest energy that is counted, as in the 2s bands of N, O and F, is left out, so its count can be short.", "Energies are from the Fermi level, and states are counted down to −12 eV. A shell may have gaps between its marks, so its centre is a mean and needn't be a level. Weight in a distant band can pull a mark far out, and the centre too.", "Densities of states are of both spins, and are converged to about 5%, except beside narrow peaks and in dips. Those at the Fermi level are averaged over about 0.1 eV, so beside a steep edge they take in its tail.", "The rest of the states lies in shells that aren't named, such as most elements' outer s, or in no orbital, as between the atoms. Most metals' empty p shells aren't projected on, so their neighbours' counts and shares take in part of that weight.", "The d shell of Eu is wide enough to take in part of the neighbours' states, so its weight in the filled states and at the Fermi level can be too high.", "These states are calculated without spin–orbit coupling, which would split Eu 4f and Ir 5d.", "The remaining notes are on the crystal's structure and ground state.", "r²SCAN can make the volume of a compound of divalent Eu 5% too small. It also binds trivalent Eu too weakly, by about 0.6 eV for each Eu atom beyond its usual error, in our test against measurement.", "The magnetic orders were compared without spin–orbit coupling, which is strong on Ir, and can change which is lowest.", "r²SCAN can give a metal moments that are too large, or that the real one lacks, and can choose the wrong order."], "caution": "The crystal's structure or ground state is in some doubt; see the notes after the results.", "values": {"filled_shells": {"Eu 5d": {"electrons_per_atom": 1.1, "centre_eV": -4.33, "lower_mark_eV": -6.6, "upper_mark_eV": -1.8}, "Eu 4f": {"electrons_per_atom": 6.4, "centre_eV": -0.84, "lower_mark_eV": -1.5, "upper_mark_eV": -0.4}, "Ir 5d": {"electrons_per_atom": 6.5, "centre_eV": -4.28, "lower_mark_eV": -6.8, "upper_mark_eV": -0.4}, "O 2p": {"electrons_per_atom": 4.9, "centre_eV": -3.9, "lower_mark_eV": -6.5, "upper_mark_eV": -1.9}}, "states_at_the_fermi_level_per_eV_per_atom": 0.76, "mean_states_per_eV_per_atom_in_ranges_from_the_fermi_level": {"−1.5 to 0 eV": 1.13, "−0.3 to 0 eV": 0.6, "0 to 0.3 eV": 0.69, "0 to 1.5 eV": 0.2}, "shares_at_the_fermi_level_percent": {"Eu 4f": 62, "Ir 5d": 19, "O 2p": 16, "Eu 5d": 2, "the rest": 2}, "states_at_the_fermi_level_per_eV_per_atom_of_its_element": {"Eu 5d": 0.066, "Eu 4f": 2.35, "Ir 5d": 1.47, "O 2p": 0.2}}, "structure": {"cell": {"a": 5.463, "b": 5.604, "c": 9.493, "beta": 125.15}, "sites": [["Eu", "4e", 0.2395, 0.049, 0.7491], ["Mg", "2a", 0, 0, 0], ["Ir", "2d", 0.5, 0, 0.5], ["O", "4e", 0.1605, 0.1965, 0.4563], ["O", "4e", 0.2604, 0.7055, 0.4549], ["O", "4e", 0.3402, 0.0242, 0.254]], "relaxed_in": "r²SCAN", "starting_structure": "a calculated one from the Materials Project"}, "ground_state": {"method": "r²SCAN", "program": "our DFT code", "energy_above_hull_meV_per_atom": 0, "magnetic_order": "ferrimagnetic"}, "notes_on_the_results": {"notes": ["Within 1.5 eV of the Fermi level the density of states, per eV and atom and averaged over about 0.1 eV, is highest (2.49) at −0.65 eV. It stays above half of that from −0.78 to −0.48 eV. Within 1.5 eV of the Fermi level it is lowest (0.000) at the upper end of that range.", "The remaining notes are on the crystal's structure and ground state.", "Its Eu has a moment of about 6 μB, which marks it as trivalent, or nearly so. The real trivalent ion has no moment in its ground state, since its orbital moment, which is left out here, cancels its spin. r²SCAN also puts its one empty majority-spin 4f level at or just above the Fermi level, which closes any real gap or makes it far too narrow.", "r²SCAN puts europium's filled 4f states too high, which often closes a gap, and then makes its magnetic order unreliable. In that functional the crystal's electrons nearly fill whole bands, so the real one may well be a semiconductor."]}, "run_times": {"this_property": ["Our DFT code, r²SCAN single point with density of states (20 atoms, 245 k-points, 1,296-point k-mesh for the density of states, spin-polarised): 3.5 min on 16 vCPUs (AMD EPYC)."]}}